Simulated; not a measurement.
{"formula": "Rb3CrPu2Te6", "space_group": "C2/m", "property": "orbital make-up of the electronic states", "method": {"name": "r²SCAN+rVV10, with Löwdin's projections of the states", "program": "our DFT code", "known_error": "In our tests on 61 crystals, our DFT code and VASP agreed within 0.05 eV on a centre and 1 point on a share nine times in ten, but another choice of orbitals often changes a share by 10 to 60% of itself, and typically moves a centre by 0.1 eV, or by 0.3 for an early metal's d and 0.7 for a metal's p."}, "notes": ["Our DFT code projects the states on free atoms' orbitals, made orthogonal by Löwdin's method, and our own script averages over energy, so counts and shares are approximate.", "A shell's centre is the mean energy of the middle 80% of its filled states, over all its element's atoms, and its marks are the means around their 10% and 90% points. Its count includes its share of the bonds, so a formally empty shell has one too.", "Energies are from the valence-band top, and states are counted down to −12 eV, or −17 for Rb 4p, Cr 3d, Pu 6d, Te 5s and Te 5p. A shell may have gaps between its marks, so its centre is a mean and needn't be a level. Weight in a distant band can pull a mark far out, and the centre too.", "In reality the 5f states of Pu are much changed by spin–orbit coupling and by correlation, which are left out, so their figures are only a rough guide.", "The shares of the highest filled and the lowest empty state are means over any states that are degenerate with them. Those within 0.3 eV can differ, since a flatter band nearby can outweigh that state.", "The rest of the states lies in shells that aren't named, such as most elements' outer s, or in no orbital, as between the atoms. Most metals' empty p shells aren't projected on, so their neighbours' counts and shares take in part of that weight.", "The d shell of Pu is wide enough to take in part of the neighbours' states, so its weight in the filled states can be too high.", "These states are calculated without spin–orbit coupling, which would split Rb 4p and Te 5p, and could mix or swap the make-up of the band edges.", "The remaining notes are on the crystal's structure and ground state.", "A partly filled 5f shell has several states in r²SCAN, and a calculation can end in one that is up to 0.1 eV per atom above the lowest, with another gap and another ranking of the magnetic orders.", "The ground state's band edges weren't searched for again with spin–orbit coupling, so its gap with that may be too wide. The ground state's two gaps alone don't show whether spin–orbit coupling has inverted the bands.", "With moments on an open 5f shell, the gap in r²SCAN+rVV10 was typically one to two thirds of HSE06's in our tests, both without spin–orbit coupling, which may narrow them.", "With spin–orbit coupling a gap in r²SCAN+rVV10 is usually too narrow, unless the bands are inverted, so it needn't be nearer the real one than the gap without.", "r²SCAN+rVV10 can choose the wrong magnetic order, or give one to a crystal that really has none."], "caution": "The crystal's structure or ground state is in some doubt; see the notes after the results.", "values": {"filled_shells": {"Rb 4p": {"electrons_per_atom": 6.0, "centre_eV": -11.59, "lower_mark_eV": -11.8, "upper_mark_eV": -11.2}, "Cr 3d": {"electrons_per_atom": 4.7, "centre_eV": -2.06, "lower_mark_eV": -3.1, "upper_mark_eV": -1.2}, "Pu 6d": {"electrons_per_atom": 2.1, "centre_eV": null, "lower_mark_eV": null, "upper_mark_eV": -1.2}, "Pu 5f": {"electrons_per_atom": 5.4, "centre_eV": -0.65, "lower_mark_eV": -1.6, "upper_mark_eV": -0.1}, "Te 5s": {"electrons_per_atom": 1.7, "centre_eV": -10.34, "lower_mark_eV": -11.2, "upper_mark_eV": -9.5}, "Te 5p": {"electrons_per_atom": 4.7, "centre_eV": -1.96, "lower_mark_eV": -3.3, "upper_mark_eV": -0.9}}, "shares_within_0.3_eV_of_the_valence_band_top_percent": {"Pu 5f": 83, "Te 5p": 13, "Pu 6d": 2, "Cr 3d": 1, "the rest": 1}, "shares_within_0.3_eV_of_the_conduction_band_bottom_percent": {"Pu 5f": 64, "Te 5p": 15, "Cr 3d": 12, "Pu 6d": 5, "Te 5s": 1, "the rest": 3}, "shares_of_the_highest_filled_state_percent": {"Pu 5f": 53, "Te 5p": 41, "Pu 6d": 2, "Cr 3d": 2, "the rest": 1}, "shares_of_the_lowest_empty_state_percent": {"Pu 5f": 44, "Cr 3d": 24, "Te 5p": 20, "Pu 6d": 6, "Te 5s": 2, "the rest": 4}}, "structure": {"cell": {"a": 7.735, "b": 13.403, "c": 8.732, "beta": 107.23}, "sites": [["Rb", "2a", 0, 0, 0], ["Rb", "4g", 0, 0.3241, 0], ["Cr", "2d", 0, 0.5, 0.5], ["Pu", "4h", 0, 0.1654, 0.5], ["Te", "4i", 0.2608, 0, 0.6971], ["Te", "8j", 0.2169, 0.3471, 0.6923]], "relaxed_in": "r²SCAN+rVV10", "starting_structure": "a calculated one from the Alexandria database"}, "ground_state": {"method": "r²SCAN+rVV10", "program": "our DFT code", "energy_above_hull_meV_per_atom": 38, "magnetic_order": "antiferromagnetic"}, "notes_on_the_results": {"notes": ["Part of Pu 6d lies far down, among the s bands, which pull its lower mark down to −10.4 eV, and can pull its centre too, which comes out at −3.54 eV, so neither is given as a value.", "The highest energy at which Rb 4p holds most of the states is −11.42 eV, and the next band begins 0.10 eV above that.", "The remaining notes are on the crystal's structure and ground state.", "The ground state's moments on plutonium are the spins alone, without the orbital moments that spin–orbit coupling brings. The real moments on plutonium, and their order, may be quite different, or they may vanish.", "In its magnetic order, a distortion shifts atoms by up to 0.02 Å, which is averaged out in the structure that is given."]}, "run_times": {"this_property": ["Our DFT code, r²SCAN+rVV10 single point with density of states (48 atoms, 75 k-points, 243-point k-mesh for the density of states, spin-polarised): 24 min on 32 vCPUs (Intel Xeon)."]}}